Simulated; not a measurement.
{"property": "capture of carriers at a defect's level", "host": "diamond", "formula": "C", "space_group": "Fd-3m", "defect": "S on a site of C", "symbol": "S_C", "level": "(+2/+1)", "series": ["Capture at the levels of S_C in diamond", "Capture at the (+2/+1) level of S_C in diamond, alone and with a neighbouring defect", "Capture at the (+2/+1) level of defects on a site of C in diamond", "Capture at the (+2/+1) level of S on a group-IV site, in several hosts"], "method": "Every value is calculated by DFT, and not measured, in our plane-wave PAW DFT code. Each is under its method's name: the screened hybrid HSE06; DD-r²SCAN, which is r²SCAN with a share of 1/ε∞ = 0.173 of unscreened exact exchange; the middle-range hybrid HISS; or plain r²SCAN, whose gap is too narrow. The cell has 216 sites, on r²SCAN's lattice, with a shifted 2×2×2 k-mesh and smooth cutoffs centred on 390 eV (HSE06, DD-r²SCAN, HISS and r²SCAN). Each charge's start came from a search of many sites, shapes and spins in r²SCAN and HSE06, on an earlier build. HSE06 relaxed those starts. To find two states that a downhill path joins, one charge's structure is then given the other charge and relaxed. Each method relaxed both states at those spins, and followed each along the line through the minima, with closed shells kept unpolarised. Lower electronic states were searched for at both minima's structures, and not at the other points. The points take a looser SCF tolerance than the default, which moved a test's energy by under 0.2 meV. Where the carrier leaves its orbital on the defect, the difference of the two curves is extended as a straight line. Levels have Kumagai and Oba's correction (Phys. Rev. B 89, 195205), and count from that method's own band edges. Cross-sections follow Alkauskas, Yan and Van de Walle (Phys. Rev. B 90, 075202), on each method's anharmonic curves. All take HSE06's electron–phonon coupling with the bands within 26 meV of the edge, uncorrected for the cell's charge, and a point charge's Sommerfeld factor at HSE06's harmonic mean mass. That analysis is by our own code. There is no spin–orbit coupling, dispersion term, vibrational entropy or narrowing of the gap by vibrations.", "lab_check": {"result": "This kind missed most of the marks that were set before it was compared with measurements. Only its levels passed. The figures are HSE06's, mostly for Si, Ge and GaN, and no gate oxide or silicon nitride was checked.", "levels": "Passed in HSE06 and DD-r²SCAN, and missed in the other two. 55 of 57 were found, and missed by 0.13 eV on average (10% of the gap), and by up to 0.67. DD-r²SCAN's missed by 0.13, HISS's by 0.18 and r²SCAN's by 0.28. Differences within a host missed by 0.14 eV, which is 90% of their mean size, though those over 0.2 eV had the right sign in 93% of pairs. The only three in oxides (Ga₂O₃ and ZnO) were all about 0.4 eV too shallow (34 to 71% of their depth). HSE06's gaps of GaN and AlN are 8% too narrow, and the other hybrids' 5 to 16% too wide. Oxides' gaps may be further off.", "relaxation_energies": "Missed. 20 were too large by 0.17 eV on average (53% of the measured mean), as an offset and not a factor, and the other hybrids' were larger still. In GaN about 0.07 eV of that comes from how the measured ones are defined. Changes within a host were good to 28%, and those over 0.1 eV had the right sign in 96% of pairs. Ten phonon energies were 37% too low, largely as they leave out the ions beyond the cell.", "light": "Missed. All 16 energies were too low, by 0.45 eV on average (17%; DD-r²SCAN's missed by 12% and HISS's by 11%) and by up to 1.3 in ZnO, though changes over 0.2 eV within a host all had the right sign. Ten widths in GaN were within 11% on average, but their order was unreliable.", "cross_sections": "Missed badly. 30 of 44 got a value. The 16 that release under three times their relaxation energy were off by a median factor of 10, and by up to 10⁵. The other 14 were off by a median factor of about 6,000, and by up to 10¹⁰ or more, nearly all too low, as were all 7 at attractive centres.", "barriers": "Missed. The cross-sections' own had a value for only 11, which missed by 0.02 eV on average, or as much as their size. Of the 16 classical barriers on the curves, 8 were under 0.1 eV, and the rest were 0.12 to 2.3 eV. So a high barrier or a small cross-section here doesn't show that the real capture is slow."}, "known_error": "A random sample, of 69 levels of 25 defects, was repeated in HSE06 in a cell about twice as large, at one k-point. In gaps over 2 eV the levels moved by 0.3% of the gap on average, the relaxation energies by 1.5% of their mean and the barriers by 5% of theirs. In narrower gaps those were 1.3%, 7% and 27%, the last mostly in a few cases. Cross-sections typically moved under twofold, but at worst by over 10⁵ (in Ge). By the later, fuller set of those repeats, about one in nine distances between the minima, and one in seven Huang–Rhys factors, moved by 10% or more. Searching 26 crossings in all coordinates changed their barriers by about 20% of their mean, and lowered 5 by over 0.1 eV. In a small cell, VASP's HSE06 repeated 172 sums of the two relaxation energies to 0.3% of their mean in the wider gaps, and to 0.5% in the narrower. In one more it ended in another electronic state, and was 55% higher. A barrier that rests on an extended curve is rough. Searching 61 defects again, with three times the random moves, found a lower state at 7 of their 183 stable charges (4%).", "definitions": "Q is the mass-weighted distance along the straight line from the higher charge's minimum (x = 0) to the lower's (x = 1). A charge's relaxation energy is its energy at the other's structure above its own minimum. Its phonon energy is from the cell's curvature along Q about that minimum, and its Huang–Rhys factor counts the phonons in its relaxation. A barrier on the curves is the least classical energy at which the two states meet, with the carrier at its band's edge. Tunnelling or a crossing off the line can make a real activation energy far lower, and a repulsive centre's field adds to it. Marcus's is (released − λ)²/4λ, for the mean relaxation energy λ, where the two are within twofold. A capture is inverted if it releases more than the final charge's relaxation energy. Light's energies are vertical ones, between the level and that band's edge. They're given where they lie in the gap and both charges keep the carrier on the defect, and don't show that it glows. A width is at half height, for a Gaussian. It takes one vibration along the line for all those in the cell, and so is narrower than they would give wherever soft and stiff ones both take part. A cross-section is for direct capture by many phonons alone, into one final structure, and is the coefficient over √(3kT/m), with the density-of-states mass. It leaves out capture through excited or hydrogen-like states, other vibrations, Auger capture and light, so a real one can be far larger. The carrier is taken to be in its band, though many oxides trap holes by themselves. A host's atom between the sites, with an empty site beside it, has sometimes just swung aside by about 1 Å, with its bonds whole. A small v is a vacancy.", "band_gap_eV": {"HSE06": 5.29, "DD-r²SCAN": 5.59, "HISS": 6.02, "r²SCAN": 4.36}, "level_above_valence_band_eV": {"HSE06": 2.47, "DD-r²SCAN": 2.55, "HISS": 2.88, "r²SCAN": 1.88}, "distance_between_the_minima_u½Å": {"HSE06": 0.95, "DD-r²SCAN": 0.94, "HISS": 0.97, "r²SCAN": 0.91}, "longest_move_of_an_atom_Å": {"HSE06": 0.15, "DD-r²SCAN": 0.15, "HISS": 0.15, "r²SCAN": 0.15}, "states": [{"charge": 2, "net_spin_μB": 0, "structure_in_HSE06": "One S lies on a 4-fold site of C, with 4 C at 1.70 Å.", "relaxation_energy_eV": {"HSE06": 0.54, "DD-r²SCAN": 0.54, "HISS": 0.58, "r²SCAN": 0.5}, "phonon_energy_meV": {"HSE06": 73, "DD-r²SCAN": 74, "HISS": 75, "r²SCAN": 74}, "Huang_Rhys_factor": {"HSE06": 7.3, "DD-r²SCAN": 7.3, "HISS": 7.8, "r²SCAN": 6.8}}, {"charge": 1, "net_spin_μB": 1, "structure_in_HSE06": "One S lies on a 4-fold site of C, with 4 C at 1.69 to 1.82 Å.", "relaxation_energy_eV": {"HSE06": 0.42, "DD-r²SCAN": 0.43, "HISS": 0.46, "r²SCAN": 0.39}, "phonon_energy_meV": {"HSE06": 63, "DD-r²SCAN": 65, "HISS": 66, "r²SCAN": 64}, "Huang_Rhys_factor": {"HSE06": 6.6, "DD-r²SCAN": 6.6, "HISS": 7.1, "r²SCAN": 6.1}}], "electron_capture": {"reaction": "S_C(+2) + e⁻ → S_C(+1)", "centre": "attractive", "energy_released_eV": {"HSE06": 2.82, "DD-r²SCAN": 3.04, "HISS": 3.14, "r²SCAN": 2.47}, "barrier_rests_on_an_extended_curve_in": "HSE06, DD-r²SCAN, HISS and r²SCAN", "barrier_on_the_curves_eV": {"HSE06": "over 2.5", "DD-r²SCAN": "over 2.5", "HISS": "over 2.5", "r²SCAN": "over 2.5"}, "Marcus's_barrier_eV": {"HSE06": "over 2.5", "DD-r²SCAN": "over 2.5", "HISS": "over 2.5", "r²SCAN": 2.33}, "emitted_light_eV": {"HSE06": 2.41, "DD-r²SCAN": 2.61, "HISS": 2.68, "r²SCAN": 2.09}, "its_width_at_0_K_eV": {"HSE06": 0.34, "DD-r²SCAN": 0.35, "HISS": 0.37, "r²SCAN": 0.33}, "absorbed_light_that_frees_the_carrier_eV": {"HSE06": 3.36, "DD-r²SCAN": 3.58, "HISS": 3.72, "r²SCAN": 2.97}, "doubts_on_the_cross_section": "In HSE06 the capture releases over three times its relaxation energy, where one vibration gives far too little, and other routes usually take over. An attractive centre often captures much faster through its hydrogen-like states.", "direct_multiphonon_cross_section_at_300_K_cm²": {"HSE06": "under 1e-24", "DD-r²SCAN": "under 1e-24", "HISS": "under 1e-24", "r²SCAN": "under 1e-24"}, "in_HSE06": {"coupling_eV_per_u½Å": 0.047, "coupling_taken_at": "S_C(+1)", "Sommerfeld_factor_at_300_K": 34.0}}, "hole_capture": {"reaction": "S_C(+1) + h⁺ → S_C(+2)", "centre": "repulsive", "energy_released_eV": {"HSE06": 2.47, "DD-r²SCAN": 2.55, "HISS": 2.88, "r²SCAN": 1.88}, "barrier_on_the_curves_eV": {"HSE06": "over 2.5", "DD-r²SCAN": "over 2.5", "HISS": "over 2.5"}, "Marcus's_barrier_eV": {"HSE06": 2.09, "DD-r²SCAN": 2.18, "HISS": "over 2.5", "r²SCAN": 1.17}, "emitted_light_eV": {"HSE06": 1.94, "DD-r²SCAN": 2.0, "HISS": 2.3, "r²SCAN": 1.39}, "its_width_at_0_K_eV": {"HSE06": 0.46, "DD-r²SCAN": 0.47, "HISS": 0.49, "r²SCAN": 0.45}, "absorbed_light_that_frees_the_carrier_eV": {"HSE06": 2.89, "DD-r²SCAN": 2.98, "HISS": 3.34, "r²SCAN": 2.27}, "doubts_on_the_cross_section": "In HSE06 the capture releases over three times its relaxation energy, where one vibration gives far too little, and other routes usually take over. The coupling is that of one of several orbitals of nearly the same energy, so the carrier's own may differ.", "direct_multiphonon_cross_section_at_300_K_cm²": {"HSE06": "under 1e-24", "DD-r²SCAN": "under 1e-24", "HISS": "under 1e-24", "r²SCAN": "under 1e-24"}, "in_HSE06": {"coupling_eV_per_u½Å": 0.033, "coupling_taken_at": "S_C(+2)", "Sommerfeld_factor_at_300_K": 0.00097}}, "agreement_between_methods": {"the_level_lies": {"in the gap's lower half": "HSE06, DD-r²SCAN, HISS and r²SCAN"}, "the_lower_barrier_on_the_curves_is": {"neither, within 0.05 eV or both too high": "HSE06, DD-r²SCAN and HISS", "the hole's": "r²SCAN"}, "the_electron's_capture_is": {"inverted": "HSE06, DD-r²SCAN, HISS and r²SCAN"}, "the_hole's_capture_is": {"inverted": "HSE06, DD-r²SCAN, HISS and r²SCAN"}, "range_of_λ_among_the_hybrids_as_percent_of_its_mean": 9}, "atoms_in_HSE06": {"orbital_that_takes_the_carrier": "By Löwdin's projections at x = 0.5 and one k-point, which can make like atoms differ, it has 32% on S1 (mostly p) and 22% on C2 (mostly p), and 3% on the half of the atoms that is furthest from the defect.", "bonds_and_near_distances_that_change_most_Å_from_+2_to_+1": ["C2–S1 1.697 → 1.816", "C7–C1 1.535 → 1.516", "C9–C3 1.535 → 1.516", "C5–C3 1.535 → 1.516", "C6–C1 1.535 → 1.516", "C8–C4 1.535 → 1.516"], "columns": "atom | place at x = 0, in Å from the defect's middle | move to x = 1, in Å | moments at x = 0 and 1, in μB", "nearest_atoms": ["S1 | 0.00 0.00 0.00 | 0.09 -0.09 0.09 | 0.00 0.35", "C1 | -0.98 -0.98 0.98 | -0.04 -0.01 0.01 | 0.00 0.06", "C2 | -0.98 0.98 -0.98 | 0.02 -0.02 0.02 | 0.00 0.11", "C3 | 0.98 -0.98 -0.98 | 0.01 -0.01 -0.04 | 0.00 0.06", "C4 | 0.98 0.98 0.98 | 0.01 0.04 0.01 | 0.00 0.06", "C5 | -0.01 -1.81 -1.81 | 0.01 0.00 -0.01 | 0.00 0.01", "C6 | -1.81 -1.81 -0.01 | -0.01 0.00 0.01 | 0.00 0.01", "C7 | -1.81 0.01 1.81 | -0.01 -0.01 0.00 | 0.00 0.01", "C8 | 1.81 1.81 -0.01 | 0.00 0.01 0.01 | 0.00 0.01", "C9 | 1.81 0.01 -1.81 | 0.00 -0.01 -0.01 | 0.00 0.01"]}, "curves_in_HSE06": {"columns": "x | Q in u½Å | the cell's energy in eV above its own minimum, of S_C(+2) | of S_C(+1). Brackets mark a point that the curve leaves out, as one charge's electrons are changing their state there or before it, and a dash one that wasn't obtained.", "points": ["-1.98 | -1.88 | 2.622 | –", "-1.48 | -1.41 | 1.416 | –", "-1.00 | -0.95 | 0.614 | –", "-0.50 | -0.48 | 0.149 | (0.409)", "0.00 | 0.00 | 0.000 | 0.417", "0.25 | 0.24 | 0.035 | 0.237", "0.50 | 0.48 | 0.139 | 0.107", "0.75 | 0.71 | 0.307 | 0.027", "1.00 | 0.95 | 0.536 | 0.000", "1.57 | 1.50 | 1.264 | 0.144", "2.16 | 2.06 | 2.273 | 0.602", "2.77 | 2.64 | 3.513 | 1.395", "3.42 | 3.25 | 5.014 | 2.585"]}, "host_crystal": {"primitive_cell_Å": ["0.0000 1.7799 -1.7799", "-1.7799 -1.7799 0.0000", "0.0000 1.7799 1.7799"], "supercell_matrix": [[-3, 0, 3], [-3, 0, -3], [-3, -6, -3]], "nearest_image_Å": 10.7, "means_over_directions_in_r²SCAN": {"optical_permittivity": 5.78, "static_permittivity": 5.78}, "masses_of_one_band_and_valley_in_HSE06": {"electron": {"density_of_states": 0.48, "harmonic_mean": 0.37}, "hole": {"density_of_states": 0.61, "harmonic_mean": 0.33}}}, "run_times": ["HSE06 relaxation and search for lower electronic states in our DFT code, 3 runs (216 atoms): 19 to 28 s each on one H100.", "HSE06 in our DFT code: both charges' relaxations, the points of both curves, and the searches for lower electronic states (216 atoms): 182 s on one H100.", "HSE06 relaxation of the perfect supercell, and band edges in the primitive cell, in our DFT code (216 atoms): 9 s on one H200.", "HSE06 electron–phonon couplings with the band edges in our DFT code (216 atoms): 114 s on one H100.", "DD-r²SCAN in our DFT code: both charges' relaxations, the points of both curves, and the searches for lower electronic states (216 atoms): 225 s on one H100.", "DD-r²SCAN relaxation of the perfect supercell, and band edges in the primitive cell, in our DFT code (216 atoms): 15 s on one H200.", "HISS in our DFT code: both charges' relaxations, the points of both curves, and the searches for lower electronic states (216 atoms): 231 s on one H100.", "HISS relaxation of the perfect supercell, and band edges in the primitive cell, in our DFT code (216 atoms): 27 s on one H200.", "r²SCAN in our DFT code: both charges' relaxations, the points of both curves, and the searches for lower electronic states (216 atoms): 1,349 s on 32 vCPUs (AMD EPYC 9755).", "r²SCAN relaxation of the perfect supercell, and band edges in the primitive cell, in our DFT code (216 atoms): 27 s on 32 vCPUs (Intel Xeon)."]}